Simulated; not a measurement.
{"property": "binding energies and charge levels of a defect pair", "host": "α-quartz SiO₂", "formula": "SiO2", "space_group": "P3_221", "defect": "Al on a site of Si next to F on a site of O", "symbol": "Al_Si–F_O", "method": "The defects' values and the gaps are calculated by DFT, and not measured. The main ones are the hybrid HSE06's, with PBE0's and r²SCAN's beside them where those were obtained. The program is the DFT code, a plane-wave PAW code, at 420 eV, with one mean-value k-point in each supercell. In every functional the cell is held at r²SCAN's lattice, and the host's sites and the distances between them are r²SCAN's. At each charge r²SCAN relaxed many starts in the small cell (sites, bonds made or broken, spins and random moves), and the best of those in the main cell. HSE06 then relaxed the best few at the charges that might be stable, with further starts where a carrier might settle on one atom. PBE0, whose gap is wider, relaxed HSE06's lowest states again. Charged cells have Kumagai and Oba's correction (Phys. Rev. B 89, 195205), by our own code, with the static permittivity. Band edges are the perfect crystal's in the same functional, a hybrid's from a coarse mesh plus r²SCAN's change to a fine one, and they aren't shifted to the measured gap. As a check of the size, r²SCAN's lowest structures were relaxed again in the large cell. There is no spin–orbit coupling, dispersion term or vibrational energy. Each run's spin is collinear and fixed. Open shells with no net spin were tried only on dangling bonds in a covalent crystal, or where some moments had turned over by themselves. Holes on separate anions were mostly tried only with parallel spins, so their net spin is undecided.", "known_error": "Against 60 measured levels of pairs, most of them in Si and none a deep one in an oxide, this method's HSE06 missed by 0.09 eV on average and by at most 0.42, so close levels or spins may be in the wrong order, and 14 of the 60 came out metastable or at or beyond a band's edge. Against 18 measured binding energies HSE06 missed by 0.21 eV on average and by at most 0.74, nearly always binding too strongly. Other functionals' values weren't checked against measurements. Levels in wide-gap oxides and nitrides are probably less sure, since they move with the share of exact exchange. The large cell moved about 95% of r²SCAN's levels and bindings by 0.09 eV or less, though it tends to move a layered host's further. Searching 61 defects again, with three times the random moves, found a lower state in HSE06 for 5 of them, by 0.2 to 0.5 eV, and at 7 of 183 stable charges.", "definitions": "The two parts are nearest neighbours of their kinds of site, and an interstitial lies beside its partner or on an atom beside it. A binding energy is the separate parts' energy less the pair's, so it's positive where they attract. At a fixed charge the parts share it in the cheapest way that their counted states allow, which may leave a hole (h⁺) or an electron (e⁻) to the crystal. At a given Fermi level each has its own stable charge, and electrons come and go at that level. A neutral defect is the lowest of its neutral state and its charged ones with their carriers given to the crystal, at the band's edge or self-trapped. Each charge has the lowest sites, shape and spin that were found for it, so a level may join states on unlike sites. Levels are thermodynamic. Stable charges, structures and unlabelled values are HSE06's. A level at or just beyond an edge is of a localised state, and may lie inside the real gap, above all where HSE06's is too narrow. Another functional's values are for the same charges, from its own valence band, and may lie outside its own gap. They're left out where no such state was obtained in it, or its lowest isn't counted. A state isn't counted if a carrier has over 30% of its weight spread on the far half of the atoms, so shallow, hydrogen-like levels are missing, and such a donor or acceptor shows as charged across the gap. Nor is one in which the host breaks down at an extreme charge, by joining its anions with more holes than the parts bring or by further atoms leaving their sites, though most that have a milder charge's shape do count, as do most pairs with v_O at +2. Such states weren't searched in full. A state's energy is its cell's less the perfect cell's, with its electrons exchanged at the valence band's top and no reservoir for its atoms. Its nearest atoms are in Å from its middle. An atom's moment is the spin in its share of the cell, which can be a neighbour's dangling bond's. A small v is a vacancy.", "notes_with_values_in_HSE06_unless_they_name_another_method": ["Some of these results are doubtful; see the notes after them."], "band_gap_eV": {"HSE06": 7.78, "PBE0": 8.55, "r2SCAN": 6.6}, "binding_energies": {"at_fixed_charge": [{"reaction": "Al_Si(0) + F_O(+1) → Al_Si–F_O(+1)", "binding_eV": {"HSE06": 0.94, "PBE0": 0.93, "r2SCAN": 1.1, "r2SCAN_in_the_large_cell": 1.13}}, {"reaction": "Al_Si(-1) + F_O(+1) → Al_Si–F_O(0)", "binding_eV": {"HSE06": 2.18, "PBE0": 2.18, "r2SCAN": 2.14, "r2SCAN_in_the_large_cell": 2.14}}, {"reaction": "Al_Si(-1) + F_O(-1) → Al_Si–F_O(-2)", "binding_eV": {"HSE06": -0.91, "PBE0": -0.91, "r2SCAN": -0.93, "r2SCAN_in_the_large_cell": -0.97}}], "by_fermi_level_in_HSE06": [{"fermi_level": "the valence band's top", "reaction": "Al_Si(+1) + F_O(+1) + e⁻ → Al_Si–F_O(+1)", "binding_eV": {"HSE06": 0.77}}, {"fermi_level": "mid-gap", "reaction": "Al_Si(-1) + F_O(+1) → Al_Si–F_O(0)", "binding_eV": {"HSE06": 2.18}}, {"fermi_level": "the conduction band's bottom", "reaction": "Al_Si(-1) + F_O(-1) → Al_Si–F_O(-2)", "binding_eV": {"HSE06": -0.91}}], "between_neutral_defects_in_HSE06": {"binding_eV": {"HSE06": 6.31}, "with_their_carriers_in_the_crystal": []}, "further_apart_in_r2SCAN": {"charge": 0, "about": "Some pairings beyond nearest neighbours, on the nearest pair's kinds of site, each relaxed once at its spin, with no search. A negative energy means that it's bound more strongly.", "pairings": [{"sites_apart_Å": 3.53, "energy_above_the_nearest_pair_eV": {"r2SCAN": 1.16}}, {"sites_apart_Å": 3.53, "energy_above_the_nearest_pair_eV": {"r2SCAN": 1.2}}, {"sites_apart_Å": 3.62, "energy_above_the_nearest_pair_eV": {"r2SCAN": 1.41}}]}}, "stable_charges_in_HSE06": [1, 0, -2], "charge_transition_levels": [{"transition": "(+1/0)", "above_valence_band_eV": {"HSE06": 0.09, "PBE0": 0.46, "r2SCAN": -0.19, "r2SCAN_in_the_large_cell": -0.15}, "below_conduction_band_in_HSE06_eV": 7.7}, {"transition": "(0/-2)", "above_valence_band_eV": {"HSE06": 6.72, "PBE0": 7.12, "r2SCAN": 5.85, "r2SCAN_in_the_large_cell": 5.86}, "below_conduction_band_in_HSE06_eV": 1.06}], "levels_of_metastable_charges_between": [{"transition": "(0/-1)", "above_valence_band_eV": {"HSE06": 7.38, "r2SCAN": 6.4}, "below_conduction_band_in_HSE06_eV": 0.41}, {"transition": "(-1/-2)", "above_valence_band_eV": {"HSE06": 6.07, "r2SCAN": 5.29}, "below_conduction_band_in_HSE06_eV": 1.71}], "parts_alone": {"Al_Si": {"stable_charges_in_HSE06": [1, 0, -1], "charge_transition_levels": [{"transition": "(+1/0)", "above_valence_band_eV": {"HSE06": 0.18, "PBE0": 0.56, "r2SCAN": -0.19, "r2SCAN_in_the_large_cell": -0.17}, "below_conduction_band_in_HSE06_eV": 7.6}, {"transition": "(0/-1)", "above_valence_band_eV": {"HSE06": 1.32, "PBE0": 1.71, "r2SCAN": 0.85, "r2SCAN_in_the_large_cell": 0.85}, "below_conduction_band_in_HSE06_eV": 6.46}]}, "F_O": {"stable_charges_in_HSE06": [1, -1], "charge_transition_levels": [{"transition": "(+1/-1)", "above_valence_band_eV": {"HSE06": 5.18, "PBE0": 5.58, "r2SCAN": 4.31, "r2SCAN_in_the_large_cell": 4.31}, "below_conduction_band_in_HSE06_eV": 2.6}], "levels_of_metastable_charges_between": [{"transition": "(+1/0)", "above_valence_band_eV": {"HSE06": 5.45, "PBE0": 5.85, "r2SCAN": 4.51, "r2SCAN_in_the_large_cell": 4.53}, "below_conduction_band_in_HSE06_eV": 2.33}, {"transition": "(0/-1)", "above_valence_band_eV": {"HSE06": 4.91, "PBE0": 5.3, "r2SCAN": 4.1, "r2SCAN_in_the_large_cell": 4.08}, "below_conduction_band_in_HSE06_eV": 2.88}]}}, "states": [{"method": "HSE06", "charge": 2, "stable_for_fermi_levels_eV": null, "net_spin_μB": 2, "structure": "One Al lies on a 4-fold site of Si, with 3 O at 1.69 to 1.71 Å and 1 F at 1.79 Å. One F lies on a 2-fold site of O, with 1 Si at 1.69 Å and 1 Al at 1.79 Å. Those two atoms are 1.79 Å apart. Its largest moments, in μB, are 0.53 on O, 0.40 on O, 0.33 on O and 0.23 on O.", "energy_eV": {"HSE06": -141.438}, "of_which_Kumagai_Oba_correction_eV": 1.271}, {"method": "HSE06", "charge": 1, "stable_for_fermi_levels_eV": [0.0, 0.09], "net_spin_μB": 1, "structure": "One F lies on a 2-fold site of O, with 1 Si at 1.68 Å and 1 Al at 1.82 Å. One Al lies on a 4-fold site of Si, with 3 O at 1.66 to 1.73 Å and 1 F at 1.82 Å. Those two atoms are 1.82 Å apart. Its largest moments, in μB, are 0.48 on O and 0.33 on O.", "energy_eV": {"HSE06": -142.294}, "of_which_Kumagai_Oba_correction_eV": 0.335, "nearest_atoms": ["F -0.55 0.32 -0.64", "Al 0.55 -0.32 0.64", "O -0.15 -1.71 1.22", "Si -2.08 0.07 -1.31", "O 0.80 1.03 1.65", "O 2.09 -0.38 -0.15"], "next_state_found": {"method": "HSE06", "higher_by_eV": {"HSE06": 0.25}, "net_spin_μB": 1, "structure": "One Al lies between the sites, with 4 O at 1.66 to 1.93 Å. One F lies on a 2-fold site of O, with 1 Si at 1.57 Å. A 4-fold site of Si is empty, 1.46 Å from the Al and 1.79 Å from the F. Those two atoms are 3.24 Å apart. Its largest moments, in μB, are 0.59 on O and 0.29 on O."}}, {"method": "HSE06", "charge": 0, "stable_for_fermi_levels_eV": [0.09, 6.72], "net_spin_μB": 0, "structure": "One F lies on a 2-fold site of O, with 1 Si at 1.65 Å and 1 Al at 1.90 Å. One Al lies on a 4-fold site of Si, with 3 O at 1.68 to 1.69 Å and 1 F at 1.90 Å. Those two atoms are 1.90 Å apart.", "energy_eV": {"HSE06": -142.209}, "of_which_Kumagai_Oba_correction_eV": 0, "nearest_atoms": ["F -0.60 0.32 -0.67", "Al 0.60 -0.32 0.67", "Si -2.08 0.04 -1.33", "O 2.02 -0.48 -0.22", "O -0.20 -1.73 1.11", "O 0.52 0.96 1.78"], "next_state_found": {"method": "HSE06", "higher_by_eV": {"HSE06": 0.03}, "net_spin_μB": 0, "structure": "One F lies on a 2-fold site of O, with 1 Si at 1.66 Å and 1 Al at 1.87 Å. One Al lies on a 4-fold site of Si, with 3 O at 1.68 to 1.69 Å and 1 F at 1.87 Å. Those two atoms are 1.87 Å apart."}}, {"method": "HSE06", "charge": -1, "stable_for_fermi_levels_eV": null, "net_spin_μB": 1, "structure": "One F lies 0.73 Å from a 2-fold site of O, with 1 Al at 1.76 Å, 1 Si at 2.08 Å and 2 O at 2.63 to 2.68 Å. One Al lies on a 4-fold site of Si, with 3 O at 1.72 to 1.73 Å and 1 F at 1.76 Å. Those two atoms are 1.76 Å apart. Its largest moments, in μB, are 0.54 on Si and 0.14 on F.", "energy_eV": {"HSE06": -134.833}, "of_which_Kumagai_Oba_correction_eV": 0.358}, {"method": "HSE06", "charge": -2, "stable_for_fermi_levels_eV": [6.72, 7.78], "net_spin_μB": 0, "structure": "One F lies between the sites, with 1 Si at 1.74 Å. One Al lies 0.35 Å from a 4-fold site of Si, with 3 O at 1.75 to 1.77 Å and 1 Si at 2.49 Å. A 2-fold site of O is empty, 1.73 Å from the F and 1.28 Å from the Al. Those two atoms are 2.32 Å apart.", "energy_eV": {"HSE06": -128.761}, "of_which_Kumagai_Oba_correction_eV": 1.385, "nearest_atoms": ["F -1.06 -0.37 0.66", "Al 0.88 0.66 -0.09", "Si 0.21 -1.17 -1.64", "Si -2.21 -1.01 1.80", "O 1.83 0.12 1.27", "O 0.05 2.09 0.53", "O 2.06 1.42 -1.18"], "next_state_found": {"method": "HSE06", "higher_by_eV": {"HSE06": 0.22}, "net_spin_μB": 0, "structure": "One F lies between the sites, with 1 Al at 1.78 Å, 6 O at 2.55 to 2.90 Å and 5 Si at 2.75 to 3.14 Å. One Al lies 0.41 Å from a 4-fold site of Si, with 1 F at 1.78 Å, 3 O at 1.78 to 1.84 Å and 1 Si at 2.54 Å. A 2-fold site of O is empty, 1.69 Å from the F and 1.26 Å from the Al. Those two atoms are 1.78 Å apart."}}], "search": {"charges_tried": [-4, -3, -2, -1, 0, 1, 2], "r2SCAN_relaxations_in_the_small_cell": 418, "r2SCAN_relaxations_in_the_main_cell": 42, "HSE06_relaxations": 22}, "host_crystal": {"lattice": "relaxed in r²SCAN", "primitive_cell_Å": ["4.9208 0.0000 0.0000", "-2.4604 4.2615 0.0000", "0.0000 0.0000 5.4165"], "atoms_Å": ["Si 2.3079 0.0000 3.6110", "Si -1.1539 1.9987 1.8055", "Si 1.3064 2.2628 0.0000", "O -1.0889 3.1153 2.9720", "O 0.3069 1.7608 1.1665", "O 0.7820 3.6469 4.7775", "O 3.2424 0.6146 2.4444", "O 1.3715 1.1462 4.2499", "O 2.7673 2.5007 0.6389"], "static_permittivity_in_r2SCAN_xx_yy_zz": [4.4, 4.4, 4.6], "supercells": {"small": {"atoms": 72, "nearest_image_Å": 10.1}, "main": {"atoms": 144, "nearest_image_Å": 13, "matrix": [[-2, 1, 0], [-2, -3, 0], [2, 1, 2]], "k_point": [0.23, -0.23, -0.25]}, "large": {"atoms": 288, "nearest_image_Å": 16.9}}}, "notes_on_the_results": {"notes_with_values_in_HSE06_unless_they_name_another_method": ["F_O(0) has more of the host's atoms off their sites than at +1, so its further carriers may be held by the rearranged host as much as by the defect."]}, "run_times": ["search of many r²SCAN relaxations, four at a time, in the small cell, 10 runs (72 atoms): 588 to 1,414 s each on 16 vCPUs (AMD EPYC).", "r²SCAN relaxation, in the main cell, 46 runs: 29 to 223 s each on 8 vCPUs (AMD EPYC, Intel Xeon).", "HSE06 band edges, in the primitive cell (9 atoms): 14 s on 32 vCPUs (AMD EPYC).", "r²SCAN band edges, in the primitive cell, 2 runs (9 atoms): 5 to 16 s each on 32 vCPUs (AMD EPYC).", "HSE06 relaxation, in the main cell, 23 runs: 5 to 27 s each on one H100.", "r²SCAN relaxation, in the large cell: 27 s on 32 vCPUs (AMD EPYC).", "r²SCAN relaxation, in the large cell, 3 runs: 5 to 9 s each on one H100.", "PBE0 relaxation, in the main cell, 4 runs: 5 to 11 s each on one H100.", "PBE0 band edges, in the primitive cell (9 atoms): 12 s on 32 vCPUs (AMD EPYC)."]}